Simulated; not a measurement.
{"material": "P4/mmm TiAlN₂(001) [rock salt (100)] on Fm-3m LaSb(100)", "family": "joints between two conductors", "design": {"substrate": "LaSb", "film": "TiAlN2", "fit": 1}, "method": "One abrupt interface between two stoichiometric slabs in vacuum, at 0 K, with the film strained to the substrate. Indices are on the axes of each space group's standard setting. Each crystal was relaxed beforehand in r²SCAN+rVV10 in VASP. The learned potential PET-MAD ranked its faces and endings, and with D3 chose the arrangement, and but for magnetic metals and some other magnets set the film's thinning and inner displacements and each slab's far face, which DFT holds as they are. r²SCAN+rVV10 in our DFT code (PAW, 480 eV, dipole correction) relaxed up to 6 Å on each side of the interface, and the same atoms of each slab alone, for up to three pairs of endings. The values are those of the pair with the highest work of separation less the cost of its two cuts, which is the potential's less what the bare slabs gain in DFT.", "check_against_measurements": {"summary": "The works were compared with published values for 30 pairs. The 6 pairs of solid elements, whose values rest on estimated surface energies, were 0.27 J/m² off (root mean square), but the 24 of a metal on a carbide, nitride or boride, mostly measured as liquid drops and then raised by 28% (the median by which the solid metals' calculated surface energies exceed their liquids' measured surface tensions), were 1.3 J/m² too high on average, and their differences hardly beat predicting none (1.15 against 1.26 J/m²). The work functions of 41 faces, nearly all of elements, were 0.31 eV off, and 0.11 eV too low on average. Works between other compounds, and the distance, are unchecked. About a fifth of the library was added after this comparison: most of its magnets, ordered alloys and semimetals, every crystal of over 24 atoms, and those with Pr, Nd or a noble gas.", "properties": {"work of separation": {"bar": "missed, with an error in a change of 1.18 J/m², against a bar of 0.45 and 1.44 for predicting no change", "least_change_taken_as_resolved": "1.45 J/m²"}, "contact potential": {"bar": "missed, with an error in a change of 0.41 eV, against a bar of 0.30 and 0.82 for predicting no change", "least_change_taken_as_resolved": "0.45 eV"}}}, "warnings": ["Under this face, TiAlN₂'s ordered cell has planes with unlike shares of Al and Ti, where a random alloy's are alike. So its bare levels and the values belong to this ordering and ending, and needn't be the alloy's.", "TiAlN₂ is a small ordered cell, which stands for a crystal whose mixed atoms are usually disordered.", "Nothing tests how far the two crystals would react in time, or whether this interface could be grown. Other faces, endings or oxygen contents can give very different values."], "caution": "Some of these results are doubtful; see the notes after them.", "substrate": {"formula": "LaSb", "space_group": "Fm-3m", "lattice_lengths_A": [6.539, 6.539, 6.539], "face": "(100)", "cells_in_the_ending": 1, "outer_planes_before_relaxing": "LaSb, LaSb at 3.3 Å", "on_the_relaxed_bare_face": "each element's outermost atom lies at a depth of 0.0 Å for Sb and 0.1 Å for La", "bare_work_function_eV": 3.91}, "film": {"formula": "TiAlN2", "space_group": "P4/mmm", "lattice_lengths_A": [2.923, 2.923, 4.207], "face": "(001)", "cells_in_the_ending": 1, "outer_planes_before_relaxing": "TiN, AlN at 2.1 Å", "on_the_relaxed_bare_face": "each element's outermost atom lies at a depth of 0.0 Å for N, 0.0 Å for Ti and 2.1 Å for Al", "note": "The lattice lengths are the unstrained crystal's, and the bare levels the strained film's.", "bare_work_function_eV": 1.66}, "fit": "5 cells of TiAlN₂(001) on 2 of LaSb(100), with [2-10] along [001], in 42.8 Å² and 76 atoms; the film is strained by +0.0% and +0.0% in the plane and +0.3% along its normal", "values": {"work_of_separation_J_per_m2": 1.27, "shortest_distance_across_A": 2.83, "contact_potential_eV": -2.25}, "standard_errors": {"contact_potential_eV": 0.06}, "definitions": {"work_of_separation_J_per_m2": "The energy to part the interface into two relaxed slabs, with the film still strained.", "shortest_distance_across_A": "The shortest distance between an atom of the substrate and one of the film.", "contact_potential_eV": "The film's work function less the substrate's, on the bare faces that join.", "standard_errors": "Rough allowances for tied endings, a field in a slab, charge in r²SCAN's bands or a semimetal's gap on the k-mesh. They aren't statistical, and leave out the method's own error."}, "search": ["the learned potential PET-MAD, with D3's dispersion, relaxed 32 placings of 2 pairs of endings, and has a work of separation of 1.18 J/m² for this one", "LaSb ends, before relaxing and in one cell of its face, in LaSb, LaSb at 3.3 Å", "TiAlN₂ ends, before relaxing and in one cell of its face, in TiN, AlN at 2.1 Å", "TiAlN₂'s indices are on its ordered cell's axes, and its (001) is the (100) face of its parent rock salt"], "other_endings": ["in the same DFT with TiAlN₂ ending in AlN, TiN at 2.1 Å, which ranks 0.47 J/m² behind: contact potential −1.32 eV and work of separation 0.81 J/m², with a bare work function of 2.59 eV for TiAlN₂ and Al–Sb nearest across (its joined cell's furthest atom, of Al, moved 0.30 Å)"], "bonding": "shortest distance across 2.83 Å (N–La, the film's atom first); contacts within 1.17 times their covalent radii and 0.7 Å of both atoms' shortest: N–La 2.3 per nm² at 2.83 Å, Ti–Sb 9.4 per nm² at 3.06 Å, Ti–La 2.3 per nm² at 3.26 Å", "structure": {"cell_A": [[4.624, 4.624, 0.0], [-4.624, 4.624, 0.0], [0.0, 0.0, 38.4]], "symbols": "La Sb La Sb La Sb La Sb La Sb La Sb La Sb La Sb Al N Ti N Al N Ti N Al N Ti N Al N Ti N Al N Ti N Al N Ti N Al N Ti N Al N Ti N Al N Ti N Al N Ti N Al N Ti N Al N Ti N Al N Ti N Al N Ti N Al N Ti N", "substrate_atoms": 16, "positions_from_the_learned_potential_A": [[2.31, 2.33, 7.75], [-0.0, 0.01, 7.58], [0.0, 0.01, 10.87], [2.31, 2.32, 10.9], [-2.3, 6.94, 14.14], [-4.62, 4.63, 14.16], [-4.6, 4.61, 17.27], [-2.29, 6.93, 17.47], [-2.31, 2.33, 7.75], [-0.0, 4.64, 7.58], [0.0, 4.64, 10.87], [-2.32, 2.32, 10.9], [-2.3, 2.32, 14.13], [0.0, 4.63, 14.12], [0.02, 4.62, 17.27], [-2.29, 2.3, 17.47], [2.79, 3.7, 30.73], [-0.91, 6.47, 30.82], [-0.91, 6.47, 28.66], [2.79, 3.69, 28.65], [2.79, 3.7, 26.57], [-0.91, 6.47, 26.57], [-0.9, 6.46, 24.49], [2.79, 3.69, 24.5], [2.76, 3.7, 22.42], [-0.9, 6.45, 22.41], [-0.94, 6.49, 20.26], [2.8, 3.73, 20.46], [0.94, 7.4, 30.73], [1.86, 5.55, 30.82], [1.87, 5.54, 28.66], [0.94, 7.39, 28.65], [0.94, 7.39, 26.57], [1.87, 5.54, 26.57], [1.86, 5.54, 24.49], [0.95, 7.39, 24.5], [0.95, 7.36, 22.42], [1.84, 5.54, 22.41], [1.88, 5.58, 20.26], [0.91, 7.41, 20.46], [-2.75, 5.55, 30.73], [-1.84, 3.7, 30.82], [-1.83, 3.7, 28.66], [-2.76, 5.54, 28.65], [-2.75, 5.54, 26.57], [-1.83, 3.7, 26.57], [-1.82, 3.7, 24.49], [-2.75, 5.55, 24.5], [-2.72, 5.55, 22.42], [-1.81, 3.7, 22.41], [-1.85, 3.66, 20.26], [-2.77, 5.52, 20.46], [0.02, 4.62, 30.73], [0.94, 2.77, 30.82], [0.94, 2.77, 28.66], [0.02, 4.62, 28.65], [0.02, 4.62, 26.57], [0.94, 2.77, 26.57], [0.94, 2.78, 24.49], [0.02, 4.62, 24.52], [0.02, 4.62, 22.35], [0.94, 2.8, 22.41], [0.98, 2.76, 20.26], [0.02, 4.62, 20.2], [-0.9, 1.85, 30.73], [-4.61, 4.62, 30.82], [-4.6, 4.62, 28.66], [-0.91, 1.85, 28.65], [-0.91, 1.85, 26.57], [-4.6, 4.62, 26.57], [-4.61, 4.62, 24.5], [-0.91, 1.85, 24.5], [-0.91, 1.89, 22.42], [-4.61, 4.62, 22.46], [-4.61, 4.62, 20.53], [-0.88, 1.84, 20.46]], "relaxed_positions_A": [[2.31, 2.33, 7.75], [-0.0, 0.01, 7.58], [0.0, 0.01, 10.87], [2.31, 2.32, 10.9], [-2.31, 6.94, 14.15], [-4.62, 4.63, 14.15], [-4.61, 4.63, 17.24], [-2.3, 6.94, 17.5], [-2.31, 2.33, 7.75], [-0.0, 4.64, 7.58], [0.0, 4.64, 10.87], [-2.32, 2.32, 10.9], [-2.3, 2.32, 14.15], [0.01, 4.63, 14.12], [0.01, 4.62, 17.33], [-2.3, 2.31, 17.5], [2.79, 3.7, 30.76], [-0.91, 6.47, 30.84], [-0.91, 6.47, 28.69], [2.79, 3.7, 28.68], [2.79, 3.7, 26.6], [-0.91, 6.47, 26.6], [-0.91, 6.46, 24.51], [2.79, 3.69, 24.52], [2.75, 3.7, 22.41], [-0.9, 6.44, 22.41], [-0.94, 6.48, 20.21], [2.81, 3.73, 20.45], [0.94, 7.4, 30.76], [1.86, 5.55, 30.84], [1.87, 5.55, 28.69], [0.94, 7.4, 28.68], [0.94, 7.4, 26.6], [1.87, 5.55, 26.6], [1.85, 5.54, 24.51], [0.94, 7.4, 24.52], [0.94, 7.35, 22.41], [1.84, 5.54, 22.41], [1.88, 5.58, 20.21], [0.91, 7.41, 20.45], [-2.76, 5.55, 30.76], [-1.84, 3.7, 30.84], [-1.83, 3.7, 28.69], [-2.76, 5.55, 28.68], [-2.76, 5.55, 26.6], [-1.83, 3.7, 26.6], [-1.82, 3.7, 24.51], [-2.76, 5.55, 24.52], [-2.72, 5.55, 22.41], [-1.8, 3.7, 22.41], [-1.84, 3.66, 20.21], [-2.77, 5.51, 20.45], [0.02, 4.62, 30.76], [0.94, 2.77, 30.84], [0.94, 2.77, 28.69], [0.02, 4.62, 28.68], [0.02, 4.62, 26.6], [0.94, 2.77, 26.6], [0.94, 2.78, 24.51], [0.02, 4.62, 24.54], [0.02, 4.62, 22.33], [0.94, 2.8, 22.41], [0.98, 2.76, 20.21], [0.02, 4.62, 20.16], [-0.91, 1.85, 30.76], [-4.61, 4.62, 30.84], [-4.61, 4.62, 28.69], [-0.91, 1.85, 28.68], [-0.91, 1.85, 26.6], [-4.61, 4.62, 26.6], [-4.61, 4.62, 24.52], [-0.91, 1.85, 24.52], [-0.91, 1.89, 22.41], [-4.61, 4.62, 22.48], [-4.61, 4.62, 20.51], [-0.88, 1.83, 20.45]], "largest_force_eV_per_A": 0.054}, "notes_on_the_results": {"warnings": ["LaSb has few states at its Fermi level, which its faces, strain or doping can therefore move, and it's calculated without spin–orbit coupling. On this k-mesh its slab shows a gap of 0.12 eV, within which that level is unsure, and the standard errors allow half of it."]}, "run_times": ["structure search with the learned potential PET-MAD and D3 (76 atoms): 85 s on 16 vCPUs (Intel Xeon).", "r²SCAN+rVV10 relaxation of a slab in our DFT code, 5 runs (16 to 76 atoms): 35 to 449 s each on 16 vCPUs (Intel Xeon).", "r²SCAN+rVV10 single point of a slab in our DFT code, 5 runs (16 to 76 atoms): 57 to 557 s each on 16 vCPUs (Intel Xeon)."]}